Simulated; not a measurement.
{"formula": "HfMnAu6", "space_group": "C2/m", "property": "magnetic ground state among collinear orders", "method": {"name": "r²SCAN", "program": "dft", "known_error": "On metals of V to Ni other than oxides and halides in our tests, it told rightly whether a magnet has a net moment or is an antiferromagnet in 82 of 96, made strong magnets' net moments 14% too large on average, and gave moments to 13 of 22 that have no magnetic order. Its competing phases and elements may have used any of our builds. Put on one zero, their energies agreed within 0.13 meV per atom in nine of ten, but about one magnetic run in fifty ended in another state."}, "notes": ["The moments are spins alone, and a site's is that within a sphere whose radius is about 0.4 of its atom's shortest bond.", "The values with spin–orbit coupling rest on a further run, with no atom moved and the spins started along c. All the others leave it out.", "Moments that are too large can reverse the polarisation's sign, as they do in iron.", "In our tests r²SCAN made most magnetic metals' net moments too large, a few by over half. A weak moment can be several times too large, and even a large one may not be real."], "caution": "Some of these results are doubtful; see the notes after them.", "structure": {"cell": {"a": 9.1, "b": 4.157, "c": 8.368, "beta": 117.65}, "sites": [["Hf", "2a", 0, 0, 0], ["Mn", "2c", 0, 0, 0.5], ["Au", "4i", 0.2484, 0, 0.8734], ["Au", "4i", 0.2519, 0, 0.3767], ["Au", "4i", 0.4982, 0, 0.7499]], "relaxed_in": "r²SCAN", "starting_structure": "a calculated one from the Alexandria database"}, "values": {"magnetic_order": "ferromagnetic", "kind_of_order_is_decided_in_this_method": true, "net_moment_μB_per_formula_unit": 4.5, "magnetisation_T": 0.37, "site_moments_μB": {"Mn": 4.37}, "spin_polarisation_at_fermi_level_percent": -6, "with_spin_orbit": {"sizes_of_spin_moments_μB": {"Mn": 4.35}, "net_spin_moment_μB_per_formula_unit": 4.39}, "without_it_on_the_same_k_points": {"sizes_of_spin_moments_μB": {"Mn": 4.35}, "net_spin_moment_μB_per_formula_unit": 4.37}, "list_of_orders": [{"order": "parallel spins", "energy_meV_per_magnetic_atom": 0}, {"order": "spins opposed in none of the Mn–Mn pairs at 4.17 Å, none at 4.99 Å and all at 7.72 Å", "energy_meV_per_magnetic_atom": 7.0}, {"order": "spins opposed in none of the Mn–Mn pairs at 4.17 Å, half at 4.99 Å and none at 7.72 Å", "energy_meV_per_magnetic_atom": 11.9}, {"order": "spins opposed in none of the Mn–Mn pairs at 4.17 Å, all at 4.99 Å and none at 7.72 Å", "energy_meV_per_magnetic_atom": 21}, {"order": "spins opposed in all of the Mn–Mn pairs at 4.17 Å, half at 4.99 Å and half at 7.72 Å", "energy_meV_per_magnetic_atom": 25}]}, "ground_state": {"method": "r²SCAN", "program": "dft", "energy_above_hull_meV_per_atom": 43}, "notes_on_the_results": {"notes": ["By their coarse meshes of k-points, the list's energies can be several meV off.", "The polarisation is averaged over about 0.1 eV, and is negative since it favours the minority spin.", "This is the lowest state found from six collinear starts. The list's distances and energies, per Mn, are from rougher runs with fewer k-points, on the structure relaxed from parallel spins. With the two compared states relaxed and with the full k-points, the best other state lies 9.0 meV per Mn higher. The list leaves out further states, from +37 up."]}}